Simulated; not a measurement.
{"formula": "SrRhO2", "space_group": "Cmcm", "property": "orbital make-up of the electronic states", "method": {"name": "r²SCAN, with Löwdin's projections of the states", "program": "our DFT code", "known_error": "In our tests on 61 crystals, our DFT code and VASP agreed within 0.05 eV on a centre and 1 point on a share nine times in ten, but another choice of orbitals often changes a share by 10 to 60% of itself, and typically moves a centre by 0.1 eV, or by 0.3 for an early metal's d and 0.7 for a metal's p."}, "notes": ["Our DFT code projects the states on free atoms' orbitals, made orthogonal by Löwdin's method, and our own script averages over energy, so counts and shares are approximate.", "A shell's centre is the mean energy of the middle 80% of its filled states, over all its element's atoms, and its marks are the means around their 10% and 90% points. Its count includes its share of the bonds, so a formally empty shell has one too.", "What a shell has below the lowest energy that is counted, as in the 2s bands of N, O and F, is left out, so its count can be short.", "Energies are from the Fermi level, and states are counted down to −12 eV. A shell may have gaps between its marks, so its centre is a mean and needn't be a level. Weight in a distant band can pull a mark far out, and the centre too.", "Densities of states are of both spins, and are converged to about 5%, except beside narrow peaks and in dips. Those at the Fermi level are averaged over about 0.1 eV, so beside a steep edge they take in its tail.", "The rest of the states lies in shells that aren't named, such as most elements' outer s, or in no orbital, as between the atoms. Most metals' empty p shells aren't projected on, so their neighbours' counts and shares take in part of that weight.", "The empty d shell of Sr is projected on for the shares, and not for the counts.", "The d shell of Sr is wide enough to take in part of the neighbours' states, so its weight at the Fermi level can be too high.", "The remaining notes are on the crystal's structure and ground state.", "Without a U, r²SCAN can turn an insulating oxide or halide with moments into a metal.", "r²SCAN can give a metal moments that are too large, or that the real one lacks, and can choose the wrong order."], "caution": "The crystal's structure or ground state is in some doubt; see the notes after the results.", "structure": {"cell": {"a": 5.582, "b": 8.685, "c": 4.989}, "sites": [["Sr", "4c", 0, 0.3492, 0.25], ["Rh", "4a", 0, 0, 0], ["O", "8g", 0.2391, 0.0984, 0.25]], "relaxed_in": "r²SCAN", "starting_structure": "a calculated one from the Alexandria database"}, "values": {"filled_shells": {"Rh 4d": {"electrons_per_atom": 7.7, "centre_eV": -2.6, "lower_mark_eV": -5.9, "upper_mark_eV": -0.6}, "O 2p": {"electrons_per_atom": 5.0, "centre_eV": -4.16, "lower_mark_eV": -6.0, "upper_mark_eV": -1.5}}, "states_at_the_fermi_level_per_eV_per_atom": 0.25, "mean_states_per_eV_per_atom_in_ranges_from_the_fermi_level": {"−1.5 to 0 eV": 0.8, "−0.3 to 0 eV": 0.34, "0 to 0.3 eV": 0.28, "0 to 1.5 eV": 0.13}, "shares_at_the_fermi_level_percent": {"Rh 4d": 64, "O 2p": 31, "Sr 4d": 3, "the rest": 2}, "states_at_the_fermi_level_per_eV_per_atom_of_its_element": {"Sr 4d": 0.027, "Rh 4d": 0.64, "O 2p": 0.16}}, "ground_state": {"method": "r²SCAN", "program": "our DFT code", "energy_above_hull_meV_per_atom": 80, "magnetic_order": "ferromagnetic", "kind_of_order_is_decided_in_this_method": false}, "notes_on_the_results": {"notes": ["Within 1.5 eV of the Fermi level the density of states, per eV and atom and averaged over about 0.1 eV, is highest (1.51) at −0.95 eV. It stays above half of that from −1.33 to −0.48 eV. Within 1.5 eV of the Fermi level it is lowest (0.068) at +0.65 eV.", "The remaining notes are on the crystal's structure and ground state.", "The magnetic order is undecided, since the lowest states are too close to rank with confidence."]}, "run_times": {"this_property": ["Our DFT code, r²SCAN single point with density of states, 4 runs (8 atoms, 2,548-point k-mesh for the density of states, spin-polarised): from 35 s (448 k-points) to 67 s (1,584 k-points) on 16 vCPUs (AMD EPYC), summing to 3.3 min.", "Of these, the runs added for the analysis of the shells (methods run: r²SCAN) used 26 vCPU-minutes.", "Of these, the runs added for the analysis of the Fermi level (methods run: r²SCAN) used 27 vCPU-minutes.", "A calculation may also rest on runs that weren't added for it."]}}